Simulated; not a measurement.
{"material": "amorphous SiO₂/largely crystalline HfO₂ with an oxide layer of 75% Ti and 25% Mo", "family": "dipole layers between amorphous silica and largely crystalline hafnia", "design": {"dopant": "Ti", "codopant": "Mo", "share": 25}, "added_cations_1e14_per_cm2": {"Mo": 1.81, "Ti": 5.44}, "method": "Learned potentials made this structure. NEP89 quenched the two films, and PET-MAD relaxed them, and then, with every mass set to 25 u, melted the middle of the stack at 5000 K, held it at 3200 K for 4.5 ps, cooled it to 1400 K in 9 ps and then to 100 K, and relaxed it. r²SCAN at 500 eV (PAW, Γ point, dipole correction) then relaxed it for up to 12 steps, towards 0.12 eV/Å. Atoms tagged 0 stayed where the potentials put them, and those tagged 2 moved as one body. The undoped stacks' and crystalline oxides' values were calculated beforehand in the DFT code, with the same PAW files. A threshold shift is the vacuum step of a blank, which is the same stack with a layer of HfO₂, less this stack's.", "check_against_measurements": "This method missed its check: for six elements, differences between mean shifts were 0.32 V off, where 0.25 was allowed and predicting no change gives 0.44. That supports a large change's direction, and not its size. The other quantities are unchecked. No measured shift was compared for Mo. Measured with Ti alone, in other stacks: about +0.25 V for 1 nm of its oxide (Maeng et al., Applied Physics Letters 96, 082905, 2010).", "limits": "There is no silicon channel, gate metal or fixed charge, and the layer was put at the interface by hand. The potentials have no explicit long-range electrostatics. PET-MAD's energies favour large dipoles more than r²SCAN's do, so it probably exaggerates differences between layers. The slab's free faces can set its gap. The melt's height is fixed by an assumed volume for each oxide, which the added thickness mostly repeats.", "note": "This is one small glass. Its step scatters from glass to glass by 0.6 to 1.2 V, depending on the layer, so only the mean of many is a prediction. A state's shares are as the DFT code divides it among the atoms, and another division would give other shares.", "zero_of_the_shifts": "The blank only adds HfO₂ to HfO₂, which should shift nothing, yet its vacuum step lies 0.26 ± 0.05 V from that of the stack with no layer, for an unknown cause. So the zero of these shifts is unsure by about that much, and those from the blank were mostly more negative than the measured ones. This layer's mean shift is negative from the blank and positive from the stack with no layer, so the calculation doesn't show which way it moves a threshold.", "threshold_shift_of_all_cells_V": {"mean": -0.128, "standard_error": 0.061, "cells": 125, "mean_from_the_stack_with_no_layer": 0.131}, "r2SCAN": {"vacuum_step_hafnia_less_silica_eV": -1.689, "slab_gap_eV": 2.002, "highest_filled_state_shares": {"Si": 0.0, "O": 0.94, "Hf": 0.05, "Ti": 0.01, "Mo": 0.0}, "lowest_empty_state_shares": {"Si": 0.0, "O": 0.35, "Hf": 0.02, "Ti": 0.05, "Mo": 0.58}, "threshold_shift_V": -0.09, "largest_force_left_eV_per_angstrom": 0.073, "dopants": {"Mo": {"effective_coordination_number": 4.25, "oxygen_bond_angstrom": 1.812, "share_of_its_oxygens_on_Si": 0.1, "share_of_its_oxygens_on_Hf": 0.6}, "Ti": {"effective_coordination_number": 4.39, "oxygen_bond_angstrom": 1.862, "share_of_its_oxygens_on_Si": 0.22, "share_of_its_oxygens_on_Hf": 0.57}}, "Si_O_Si_bridges": 44, "oxygens_on_one_Si": 8, "O_O_bonds": 0}, "structure_from_the_learned_potentials": {"cell_angstrom": [10.5, 10.5, 30.0], "elements": "Si O O Si O O O O O O O O O O Si O O O O Si O Si O Si O O O Si O O Si O Si Si O O O O O Si O O Si Si Si Si Si O O O O O O Si Si O O O Si Si Si Si O O O O O O Si Si O O O O O Hf O O Hf Hf O O O Hf Hf O Hf O Hf O O Hf O O O O O O O O O O Hf Hf O Hf O Hf Hf Hf O O Hf O O O O O O O O Hf O O O O O O Hf O O Hf O Hf Hf O Hf O Hf Hf Hf O O O Ti O O O O O O Ti O O O Ti Ti Mo O O Mo Ti O O O O Ti O O O", "tags": "01100000110010110111111101010010011001101110101111100110110000110000011012222112121222122211122222122121112111112111221112112121122211112221212211111111111111111111111111", "positions_angstrom": [[5.218, 5.362, 8.26], [9.433, 7.842, 12.398], [8.388, 3.726, 9.601], [4.324, 3.213, 6.371], [1.137, 1.319, 6.187], [6.629, 0.207, 6.389], [0.399, 10.289, 8.341], [4.559, 6.758, 7.701], [0.439, 4.526, 9.833], [1.25, 9.876, 12.287], [2.836, 3.386, 5.729], [2.194, 7.564, 6.917], [0.602, 7.999, 10.288], [7.838, 1.337, 8.507], [1.117, 3.084, 9.508], [8.982, 6.22, 10.298], [4.456, 1.588, 6.5], [8.958, 8.955, 9.985], [5.563, 6.926, 12.104], [10.421, 2.243, 14.973], [5.513, 5.587, 9.802], [4.362, 9.866, 9.706], [3.329, 0.123, 10.716], [5.916, 3.088, 12.73], [0.028, 6.51, 5.768], [1.122, 1.367, 14.323], [10.154, 7.907, 7.922], [9.55, 7.63, 10.827], [5.563, 3.87, 5.495], [4.366, 4.037, 7.794], [2.628, 1.89, 14.114], [4.326, 9.26, 6.548], [7.028, 4.199, 6.197], [9.43, 4.958, 9.389], [8.549, 1.619, 11.155], [3.38, 8.829, 8.913], [7.637, 2.713, 6.405], [5.466, 9.142, 10.672], [5.412, 3.608, 14.163], [1.472, 2.885, 6.466], [3.797, 4.963, 11.622], [6.092, 9.286, 13.306], [5.216, 8.499, 12.146], [0.607, 7.782, 6.599], [3.295, 3.416, 11.752], [0.201, 0.11, 6.72], [8.509, 1.571, 12.773], [6.429, 4.437, 11.964], [3.343, 2.295, 15.504], [9.412, 2.582, 13.703], [3.648, 8.723, 12.507], [1.792, 2.91, 8.057], [9.182, 0.542, 6.408], [5.329, 5.495, 11.393], [8.744, 2.134, 9.647], [9.522, 5.233, 7.818], [4.685, 2.549, 11.798], [2.302, 2.902, 10.59], [10.381, 8.952, 9.154], [7.81, 1.194, 6.905], [5.103, 0.162, 6.941], [3.623, 8.076, 7.488], [10.363, 2.046, 9.462], [6.953, 1.91, 13.056], [5.194, 0.178, 8.549], [0.514, 9.245, 5.884], [6.644, 5.122, 7.492], [0.252, 3.848, 5.992], [9.777, 5.136, 6.231], [2.844, 10.109, 12.197], [3.343, 0.677, 13.31], [8.309, 4.967, 5.509], [10.497, 9.818, 20.835], [5.305, 8.42, 22.68], [5.306, 5.701, 22.496], [1.808, 6.956, 24.078], [1.807, 5.702, 22.496], [0.087, 8.575, 14.7], [1.778, 3.324, 19.958], [5.303, 1.7, 24.069], [4.584, 5.706, 18.54], [3.553, 0.407, 24.434], [7.523, 9.711, 16.009], [7.054, 9.538, 22.966], [0.055, 4.293, 22.984], [1.802, 3.175, 22.687], [5.293, 5.221, 20.389], [7.051, 2.848, 24.503], [8.802, 1.7, 24.072], [8.804, 3.179, 22.691], [7.208, 4.45, 20.956], [3.754, 1.518, 17.36], [0.549, 1.692, 20.192], [7.054, 8.102, 24.5], [1.798, 0.452, 22.483], [8.809, 5.707, 22.502], [8.801, 0.453, 22.483], [1.807, 8.422, 22.68], [7.76, 4.72, 18.469], [0.052, 2.847, 24.505], [5.303, 0.45, 22.482], [3.245, 4.57, 20.87], [3.554, 4.29, 22.976], [10.139, 8.426, 19.321], [10.455, 4.318, 20.789], [6.949, 2.861, 18.574], [3.556, 8.104, 24.498], [2.025, 6.478, 20.491], [5.19, 1.224, 20.516], [1.729, 4.708, 16.884], [2.588, 9.629, 15.983], [5.314, 3.231, 19.8], [5.305, 6.954, 24.079], [6.656, 6.803, 20.333], [3.144, 1.821, 20.455], [4.131, 8.594, 18.136], [7.051, 0.406, 24.439], [3.558, 5.659, 24.451], [8.896, 10.027, 18.794], [4.983, 0.261, 15.817], [1.587, 5.257, 18.909], [3.556, 9.539, 22.962], [7.22, 1.716, 20.334], [8.937, 2.047, 18.552], [7.056, 5.659, 24.456], [3.815, 9.821, 20.821], [8.806, 8.425, 22.688], [1.74, 8.428, 19.524], [9.1, 0.938, 20.264], [5.305, 3.174, 22.684], [0.063, 5.66, 24.459], [1.801, 1.7, 24.07], [8.935, 0.075, 13.209], [1.978, 0.102, 20.325], [5.456, 8.358, 19.909], [2.357, 2.974, 18.03], [0.056, 9.541, 22.964], [0.05, 0.406, 24.439], [8.808, 6.957, 24.084], [8.816, 5.568, 20.331], [7.054, 4.293, 22.981], [6.274, 7.639, 17.946], [3.552, 2.848, 24.5], [0.06, 8.103, 24.498], [4.578, 6.748, 17.153], [5.153, 8.026, 15.586], [9.738, 1.149, 15.959], [2.363, 0.179, 18.306], [6.659, 9.666, 20.788], [8.924, 6.928, 18.67], [2.584, 7.041, 17.061], [4.981, 4.112, 15.811], [3.944, 7.083, 20.597], [6.03, 5.555, 16.369], [5.132, 0.737, 18.624], [7.475, 6.382, 17.467], [10.242, 9.326, 13.145], [5.98, 9.499, 15.179], [0.558, 3.46, 15.804], [8.316, 7.014, 16.007], [2.413, 8.829, 17.47], [10.056, 7.51, 16.059], [0.382, 8.587, 17.407], [5.147, 3.059, 17.262], [10.448, 6.965, 20.691], [2.561, 3.223, 13.178], [8.534, 0.718, 17.186], [7.163, 1.724, 16.884], [0.375, 6.001, 16.187], [3.487, 5.114, 15.985]]}, "structure_after_r2SCAN": {"cell_angstrom": [10.5, 10.5, 30.0], "elements": "Si O O Si O O O O O O O O O O Si O O O O Si O Si O Si O O O Si O O Si O Si Si O O O O O Si O O Si Si Si Si Si O O O O O O Si Si O O O Si Si Si Si O O O O O O Si Si O O O O O Hf O O Hf Hf O O O Hf Hf O Hf O Hf O O Hf O O O O O O O O O O Hf Hf O Hf O Hf Hf Hf O O Hf O O O O O O O O Hf O O O O O O Hf O O Hf O Hf Hf O Hf O Hf Hf Hf O O O Ti O O O O O O Ti O O O Ti Ti Mo O O Mo Ti O O O O Ti O O O", "tags": "01100000110010110111111101010010011001101110101111100110110000110000011012222112121222122211122222122121112111112111221112112121122211112221212211111111111111111111111111", "positions_angstrom": [[5.218, 5.362, 8.26], [9.384, 7.822, 12.389], [8.348, 3.75, 9.609], [4.324, 3.213, 6.371], [1.137, 1.319, 6.187], [6.629, 0.207, 6.389], [0.399, 10.289, 8.341], [4.559, 6.758, 7.701], [0.41, 4.512, 9.826], [1.0, 9.869, 12.21], [2.836, 3.386, 5.729], [2.194, 7.564, 6.917], [0.6, 7.981, 10.273], [7.838, 1.337, 8.507], [1.048, 3.058, 9.48], [8.972, 6.23, 10.288], [4.456, 1.588, 6.5], [8.962, 8.962, 9.983], [5.299, 6.866, 12.091], [9.984, 2.082, 15.041], [5.399, 5.482, 9.839], [4.316, 9.893, 9.714], [3.209, 0.119, 10.689], [5.639, 2.996, 12.837], [0.028, 6.51, 5.768], [0.715, 1.21, 14.393], [10.154, 7.907, 7.922], [9.55, 7.637, 10.821], [5.563, 3.87, 5.495], [4.366, 4.037, 7.794], [2.215, 1.766, 14.112], [4.326, 9.26, 6.548], [7.028, 4.199, 6.197], [9.407, 4.963, 9.387], [8.411, 1.639, 11.152], [3.38, 8.829, 8.913], [7.637, 2.713, 6.405], [5.355, 9.166, 10.755], [5.102, 3.405, 14.296], [1.472, 2.885, 6.466], [3.569, 4.876, 11.65], [5.72, 9.134, 13.446], [4.959, 8.436, 12.159], [0.607, 7.782, 6.599], [3.054, 3.335, 11.812], [0.201, 0.11, 6.72], [8.244, 1.501, 12.746], [6.152, 4.367, 12.11], [2.89, 2.16, 15.532], [9.083, 2.5, 13.733], [3.371, 8.662, 12.411], [1.792, 2.91, 8.057], [9.182, 0.542, 6.408], [5.104, 5.409, 11.422], [8.678, 2.154, 9.655], [9.522, 5.233, 7.818], [4.424, 2.463, 11.9], [2.159, 2.79, 10.602], [10.381, 8.952, 9.154], [7.81, 1.194, 6.905], [5.103, 0.162, 6.941], [3.623, 8.076, 7.488], [10.288, 2.038, 9.447], [6.686, 1.803, 13.02], [5.194, 0.178, 8.549], [0.514, 9.245, 5.884], [6.644, 5.122, 7.492], [0.252, 3.848, 5.992], [9.777, 5.136, 6.231], [2.602, 10.069, 12.116], [2.996, 0.59, 13.323], [8.309, 4.967, 5.509], [9.699, 9.497, 20.935], [4.493, 8.091, 22.786], [4.495, 5.372, 22.602], [0.997, 6.626, 24.184], [0.996, 5.372, 22.602], [-0.33, 8.538, 14.784], [1.015, 3.014, 20.01], [4.491, 1.371, 24.175], [3.816, 5.429, 18.629], [2.742, 0.078, 24.54], [6.998, 9.52, 16.151], [6.242, 9.208, 23.072], [-0.756, 3.963, 23.09], [0.991, 2.846, 22.793], [4.486, 4.9, 20.487], [6.24, 2.518, 24.609], [7.99, 1.371, 24.178], [7.993, 2.849, 22.797], [6.421, 4.117, 21.047], [3.042, 1.255, 17.417], [-0.213, 1.386, 20.291], [6.242, 7.772, 24.606], [0.987, 0.122, 22.589], [7.997, 5.377, 22.608], [7.99, 0.124, 22.589], [0.995, 8.093, 22.786], [7.033, 4.451, 18.577], [-0.759, 2.517, 24.611], [4.492, 0.12, 22.588], [2.434, 4.254, 20.964], [2.743, 3.961, 23.082], [9.396, 8.134, 19.373], [9.681, 4.028, 20.888], [6.224, 2.588, 18.702], [2.745, 7.774, 24.604], [1.221, 6.169, 20.615], [4.404, 0.923, 20.617], [1.14, 4.593, 16.978], [2.058, 9.502, 16.183], [4.535, 2.92, 19.903], [4.494, 6.624, 24.185], [5.854, 6.473, 20.49], [2.357, 1.523, 20.577], [3.434, 8.328, 18.302], [6.24, 0.076, 24.545], [2.747, 5.329, 24.557], [8.233, 9.791, 18.832], [4.458, 0.064, 15.874], [0.814, 4.998, 18.989], [2.744, 9.209, 23.068], [6.444, 1.373, 20.412], [8.232, 1.824, 18.707], [6.244, 5.329, 24.562], [3.023, 9.514, 20.934], [7.994, 8.095, 22.794], [0.99, 8.147, 19.608], [8.335, 0.623, 20.367], [4.494, 2.845, 22.79], [-0.749, 5.33, 24.565], [0.99, 1.371, 24.176], [8.656, -0.005, 13.164], [1.195, -0.201, 20.441], [4.674, 8.019, 20.062], [1.708, 2.728, 18.104], [-0.755, 9.211, 23.07], [-0.761, 0.076, 24.545], [7.996, 6.628, 24.19], [8.021, 5.278, 20.447], [6.243, 3.963, 23.087], [5.577, 7.304, 18.083], [2.741, 2.518, 24.606], [-0.752, 7.774, 24.604], [3.935, 6.466, 17.23], [4.611, 7.818, 15.717], [9.192, 1.06, 16.024], [1.615, -0.086, 18.434], [5.871, 9.346, 20.898], [8.134, 6.658, 18.851], [1.938, 6.81, 17.123], [4.353, 3.793, 15.886], [3.142, 6.76, 20.729], [5.393, 5.264, 16.493], [4.344, 0.476, 18.709], [6.818, 6.111, 17.524], [10.041, 9.332, 13.202], [5.463, 9.284, 15.303], [0.105, 3.294, 15.874], [7.736, 6.844, 16.133], [1.752, 8.592, 17.6], [9.479, 7.342, 15.982], [-0.284, 8.28, 17.465], [4.48, 2.786, 17.38], [9.689, 6.696, 20.798], [2.211, 3.109, 13.186], [7.962, 0.57, 17.255], [6.542, 1.511, 16.974], [-0.179, 5.84, 16.113], [2.91, 4.9, 16.047]]}, "run_times": ["melt and quench of 2 cells with the learned potential PET-MAD, 64 runs (170 atoms): 2,052 to 5,872 s each on 4 vCPUs (AMD EPYC, Intel Xeon).", "r²SCAN relaxation, 127 runs (170 atoms): 117 to 719 s each on 16 vCPUs (AMD EPYC, Intel Xeon).", "HSE06 single point, 4 runs (170 atoms): 478 to 1,026 s each on 16 vCPUs (AMD EPYC, Intel Xeon)."]}